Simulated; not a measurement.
{"formula": "C12H12CuN2O8", "space_group": "P-1", "property": "relaxed structure and formation energy", "method": {"name": "r²SCAN+rVV10", "program": "dft", "known_error": "On molecular and organic crystals with hydrogen in our tests, none with a Hubbard U, it put 14 formation energies 0.1 eV per atom below their measured enthalpies, and made volumes 5% too small, on average. Its competing phases and elements may have used any of our builds. Put on one zero, their energies agreed within 0.13 meV per atom in nine of ten, but about one magnetic run in fifty ended in another state."}, "notes": ["The hull is built from a list of measured and predicted phases of these elements, in the same method. Most of those were relaxed by a learned potential and then loosely by DFT, which in a few left the potential's cell as it was.", "In our tests the cohesive energies of 22 transition metals missed by 0.4 eV per atom on average, and a compound carries its elements' errors in proportion.", "The formation energy leaves out zero-point energy, which matters with so much hydrogen.", "The cohesive energy is relative to free atoms, and not to free molecules.", "An organic compound can lie far above the hull and still keep, since its bonds change only over high barriers.", "The groups are judged by their atoms' distances, and leave out bonds to metals.", "A label such as H1 counts that element's sites, in the structure's order.", "The formation energy is relative to N₂ molecules, H₂ molecules, fcc Cu, graphite and O₂ molecules.", "Our list of phases has no other structure of this formula, so none was compared.", "r²SCAN binds monovalent Cu in oxides too weakly against divalent Cu and the metal, by about 0.1 eV for each Cu atom in our test against measurement. So it makes Cu₂O unstable against CuO and Cu, though the real one is stable.", "Without a U, the gap in r²SCAN+rVV10 of a compound with moments on an open d shell can be several times too narrow.", "r²SCAN+rVV10 can choose the wrong magnetic order, or give one to a crystal that really has none."], "caution": "Some of these results are doubtful; see the notes after them.", "structure": {"cell": {"a": 5.96, "b": 7.016, "c": 8.397, "alpha": 100.79, "beta": 91.75, "gamma": 111.92}, "sites": [["N", "2i", 0.0187, 0.1179, 0.8019], ["H", "2i", 0.1005, 0.4219, 0.1481], ["H", "2i", 0.1691, 0.6732, 0.9147], ["H", "2i", 0.1532, 0.3976, 0.4428], ["H", "2i", 0.2658, 0.8372, 0.5312], ["H", "2i", 0.399, 0.0965, 0.2007], ["H", "2i", 0.4948, 0.448, 0.6564], ["Cu", "1a", 0, 0, 0], ["C", "2i", 0.1156, 0.8088, 0.442], ["C", "2i", 0.1193, 0.3204, 0.545], ["C", "2i", 0.1605, 0.9105, 0.3106], ["C", "2i", 0.2493, 0.2442, 0.7873], ["C", "2i", 0.3075, 0.3481, 0.6614], ["C", "2i", 0.4353, 0.2617, 0.919], ["O", "2i", 0.0506, 0.6921, 0.8426], ["O", "2i", 0.3506, 0.1561, 0.0284], ["O", "2i", 0.3465, 0.6297, 0.08], ["O", "2i", 0.3861, 0.0399, 0.3014]], "relaxed_in": "r²SCAN+rVV10", "before_relaxation": {"source": "a measured one from the Crystallography Open Database", "space_group": "P-1", "cell": {"a": 6.104, "b": 7.295, "c": 8.557, "alpha": 99.61, "beta": 92.78, "gamma": 113.76}, "sites": [["N", "2i", 0.0188, 0.1149, 0.8029], ["H", "2i", 0.072, 0.393, 0.145], ["H", "2i", 0.139, 0.69, 0.902], ["H", "2i", 0.1518, 0.3828, 0.4673], ["H", "2i", 0.238, 0.8344, 0.5139], ["H", "2i", 0.388, 0.082, 0.223], ["H", "2i", 0.4631, 0.4288, 0.6607], ["Cu", "1a", 0, 0, 0], ["C", "2i", 0.1127, 0.8137, 0.4372], ["C", "2i", 0.1181, 0.3143, 0.5516], ["C", "2i", 0.1589, 0.9137, 0.3089], ["C", "2i", 0.2474, 0.2411, 0.7894], ["C", "2i", 0.3042, 0.3426, 0.6671], ["C", "2i", 0.4332, 0.2592, 0.9209], ["O", "2i", 0.0404, 0.6962, 0.846], ["O", "2i", 0.347, 0.1545, 0.0285], ["O", "2i", 0.3532, 0.6348, 0.0785], ["O", "2i", 0.3846, 0.0412, 0.301]]}}, "values": {"formation_energy_eV_per_atom": -0.539, "energy_above_hull_meV_per_atom": 163, "cohesive_energy_eV_per_atom": 5.03, "band_gap_eV": 1.71, "gap_is_direct": true, "least_direct_gap_eV": 1.71, "density_g_per_cm3": 1.96, "volume_Å3_per_atom": 9.09, "magnetic_order": "ferromagnetic", "kind_of_order_is_decided_in_this_method": false, "net_moment_μB_per_formula_unit": 1.0, "covalent_groups_of_non_metals_per_formula_unit": {"C6H4NO3": 2, "H2O": 2}, "dimensions_of_bonding": 0, "is_polar": false, "nearest_neighbours_Å": {"H–O": 0.97, "H–C": 1.08, "C–O": 1.24, "N–C": 1.33, "Cu–O": 1.95}, "neighbours": {"N": "2 C at 1.33 and 1.35 Å (119° apart) and 1 Cu at 1.98 Å", "H1 and H2": "1 O at 0.97 to 0.98 Å, facing 1 O at 1.84 to 1.86 Å (O–H···O 166 to 169°)", "H3, H4 and H6": "1 C at 1.08 Å", "H5": "1 O at 0.99 Å, facing 1 O at 1.63 Å (O–H···O 166°)", "Cu": "4 O (2 at 1.95 and 2 at 2.44 Å) and 2 N at 1.98 Å [CuO₄N₂ octahedron, uneven bonds, angles 83 to 97°]", "C1, C2 and C5": "1 H at 1.08 Å and 2 C at 1.38 to 1.40 Å (C–C–C 118 to 120°)", "C3": "1 O at 1.33 Å, 1 N at 1.33 Å and 1 C at 1.40 Å", "C4": "1 N at 1.35 Å and 2 C at 1.38 and 1.50 Å", "C6": "2 O at 1.24 and 1.28 Å (123° apart) and 1 C at 1.50 Å", "O1": "2 H at 0.97 and 0.98 Å (103° apart) and 1 Cu at 2.44 Å", "O2": "1 C at 1.28 Å and 1 Cu at 1.95 Å (C–O–Cu 115°)", "O3": "1 C at 1.24 Å", "O4": "1 H at 0.99 Å and 1 C at 1.33 Å"}, "lowest_mixture_of_other_formulas": [{"formula": "NH4HCO3", "space_group": "Pccn", "share_of_atoms": 0.571, "formation_energy_eV_per_atom": -0.965, "structure_is_from": "the Materials Project"}, {"formula": "C", "share_of_atoms": 0.271}, {"formula": "H2O", "space_group": "R-3", "share_of_atoms": 0.086, "formation_energy_eV_per_atom": -1.067, "structure_is_from": "the Materials Project"}, {"formula": "CO2", "space_group": "Pa-3", "share_of_atoms": 0.043, "formation_energy_eV_per_atom": -1.384, "structure_is_from": "the Materials Project"}, {"formula": "Cu", "share_of_atoms": 0.029}], "energy_above_that_mixture_meV_per_atom": 163}, "measured": ["Measured at 296 K: a = 6.104 Å, b = 7.295 Å, c = 8.557 Å, α = 99.61°, β = 92.78° and γ = 113.76° (Acta Crystallographica C, 2005; COD 2014710). The relaxed volume is 6.7% smaller. In the measured cell, the relaxed fractional coordinates put every atom but H within 0.09 Å of its measured place, and every H within 0.29 Å. A measured place of H is often rough, above all where it was found with X-rays, which hardly see H and put it too near the atom that it is bonded to.", "Measured: volume 9.74 Å³/atom (296 K, diffraction)."], "notes_on_the_results": {"notes": ["DFT reaches this structure both by itself and after a learned potential has taken the relaxation's first steps. No distortion of lower symmetry was looked for, except any that an order of spins or orbitals brings, so the crystal may be unstable against one.", "The lowest orders that were compared lie within 1 meV per magnetic atom of each other, so in this method the crystal would order only below about 10 K, if at all, unless other pairs of spins couple more strongly.", "Its volume ends 7% smaller than in the measured structure from which it began. The calculation leaves out thermal and zero-point expansion.", "The strongest bonds, judged by their lengths, form separate CuC₁₂O₈N₂H₁₂ groups, and the shortest contact between those is H–O at 1.84 Å. Between atoms other than H it is O–O at 2.79 Å.", "The magnetic order is undecided, since the lowest states are too close to rank with confidence.", "The band gap is direct, at the zone-boundary point k = (0, 0, 0.5). Both edges of the gap belong to the minority spin. Here k is in the reciprocal axes of the conventional cell."]}, "run_times": {"relaxation_and_ground_state": ["The learned potential PET-MAD, first guess at the structure, which DFT may not use (35 atoms): 27 s on 4 vCPUs (AMD EPYC).", "r²SCAN+rVV10 single point, 17 runs: from 7 s (35 atoms, 24 k-points, light settings) to 13 s (35 atoms, 36 k-points, spin-polarised) on 16 vCPUs (AMD EPYC), summing to 2.7 min.", "r²SCAN+rVV10 relaxation, 6 runs (spin-polarised): from 20 s (35 atoms, 48 k-points, 2 steps) to 42 s (70 atoms, 72 k-points, 2 steps) on 16 vCPUs (AMD EPYC), summing to 3.1 min.", "r²SCAN+rVV10 single point with band energies, 2 runs (35 atoms, 144 k-points, spin-polarised): 28 s (bands at 7 k-points) and 31 s (bands at 101 k-points) on 16 vCPUs (AMD EPYC).", "Together these used 1.8 vCPU-hours."]}}